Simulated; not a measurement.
{"formula": "Rb3Y2BiSe6", "space_group": "C2/m", "property": "electric field gradients and quadrupole couplings", "method": {"name": "r²SCAN+rVV10", "program": "dft", "known_error": "In our tests on 74 crystals, 83 quadrupole couplings of various elements lay typically 10% from the measured ones, and within 25% four times in five, though small ones can be far off."}, "notes": ["The gradients are for atoms at rest. Vzz is the tensor's principal value of largest size. A coupling is the size of eQVzz/h, for the isotope's tabulated quadrupole moment Q (Stone, IAEA, INDC(NDS)-0833, 2021, and for Bi arXiv:2503.19488). A site's number counts its element's sites in the structure's order. The gradients are calculated with harder PAW data than usual, which can change the gradients at elements other than Bi by about a tenth.", "Spin–orbit coupling is left out, which can move the gradients at and beside Bi. In our tests it moved some heavy elements' by next to nothing, and Bi's in Bi₂Se₃ by over half.", "The remaining notes are on the crystal's structure and ground state.", "Without spin–orbit coupling, the gap in r²SCAN+rVV10 of a compound of Pb, Bi or Po can be far wider than the real one, as it is in PbTe and Bi₂Te₃.", "With spin–orbit coupling a gap in r²SCAN+rVV10 is usually too narrow, so it needn't be nearer the real one than the gap without."], "values": {"sites": {"Rb1": {"Vzz_1e21_V_per_m2": -5.07, "asymmetry": 0.11, "isotope": "87Rb", "quadrupole_coupling_size_MHz": 16.4, "highest_NQR_line_MHz": 8.21}, "Rb2": {"Vzz_1e21_V_per_m2": -5.07, "asymmetry": 0.06, "isotope": "87Rb", "quadrupole_coupling_size_MHz": 16.4, "highest_NQR_line_MHz": 8.19}, "Y": {"Vzz_1e21_V_per_m2": 1.46, "asymmetry": 0.02}, "Bi": {"Vzz_1e21_V_per_m2": -6.6, "asymmetry": 0.02, "Vzz_axis": "at 57° to its shortest bond (to Se)", "isotope": "209Bi", "quadrupole_coupling_size_MHz": 67.3, "highest_NQR_line_MHz": 11.2}, "Se1": {"Vzz_1e21_V_per_m2": 12.5, "asymmetry": 0.04}, "Se2": {"Vzz_1e21_V_per_m2": 12.5, "asymmetry": 0.03}}}, "structure": {"cell": {"a": 7.34, "b": 12.709, "c": 8.258, "beta": 107.22}, "sites": [["Rb", "2a", 0, 0, 0], ["Rb", "4g", 0, 0.3359, 0], ["Y", "4h", 0, 0.1669, 0.5], ["Bi", "2d", 0, 0.5, 0.5], ["Se", "4i", 0.2259, 0, 0.6991], ["Se", "8j", 0.2369, 0.3298, 0.7001]], "relaxed_in": "r²SCAN+rVV10", "starting_structure": "a calculated one from the Alexandria database"}, "ground_state": {"method": "r²SCAN+rVV10", "program": "dft", "energy_above_hull_meV_per_atom": 0, "magnetic_order": "none"}, "notes_on_the_results": {"notes": ["By Löwdin's projections, Bi's p orbital along the axis of Vzz holds 0.77 electrons, and the two across it 0.72 each on average. These counts move charge from anions to cations, so they compare only between sites with like neighbours, and to about 0.03 electron. In our tests an imbalance of under 0.2 electron followed the gradient poorly."]}, "run_times": {"this_property": ["r²SCAN+rVV10 single point with electric field gradients (12 atoms, 5×5×5 k-mesh, 800 eV cutoff): 34 s on 16 vCPUs (Intel Xeon).", "r²SCAN+rVV10 single point (12 atoms, 5×5×5 k-mesh): 9 s on 16 vCPUs (AMD EPYC).", "Together these used 11 vCPU-minutes."]}}